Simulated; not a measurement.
{"property": "segregation of a dopant, solute or vacancy to a planar fault", "host": "Os", "host_structure": "hcp", "fault": "I2 stacking fault on (0 0 0 1)", "guest": "Hf on a site of Os", "series": ["Guests on sites of Os at the I2 stacking fault on (0 0 0 1) in hcp Os"], "definition": "A segregation energy is that of the cell with the guest at a site, less that with it at the reference, 11.9 Å from the fault's middle. A negative one means that the fault binds the guest.", "method": "r²SCAN, with plane waves and PAW, in a fixed periodic cell of 144 sites, in which the faults lie 26 Å apart and the guest 9.5 Å from its images. The learned potential PET-MAD, which knows no charge, relaxed 15 starts, with the guest or its neighbours pushed off each site. r²SCAN relaxed every atom, from each ideal site, keeping each start's symmetry. The plane waves faded out smoothly about a cutoff of 540 eV, with Gaussian smearing of 0.2 eV, and energies are taken to zero width. It was relaxed on 4×4×1 k-points, and its energy is on 7×7×2. The DFT code's search for lower electronic states ran on each final structure, on the coarser mesh, and included magnetic ones. PBEsol and RPBE repeated the main sites as single points on r²SCAN's structures, at 330 and 330 eV. The structures were scaled by 0.997 for PBEsol and 1.010 for RPBE, which brings the pure host to that functional's own volume. There is no spin–orbit coupling, and no vibration or temperature. Neighbours are listed out to 3.26 Å, or to 1.22 times the nearest one's distance if that is more.", "known_errors": "No segregation energy has been checked directly. The changes that they imply in an intrinsic fault's energy missed their check against four measured alloys of Cu and Ag, with 5 to 10% of solute: all fell, as measured, but the median error was 75% (8 mJ/m²), and the three of Cu fell too far. Wider or longer cells, or denser k-meshes, moved the energies of ten substitutional solutes in nonmagnetic elemental metals by 0.005 eV (5%) on average, and at most by 0.02. Larger cells weren't tried in compounds. A search with three times the starts and no symmetry changed one of 13 cases drawn at random, none of them an interstitial, by over 0.01 eV. That was Ni in TiN, by 0.06, which can leave its site in several directions. A metal's expansion is an estimate, corrected by the finer mesh's stress and a guessed stiffness, and can differ by 0.05 Å from its relaxed structure's.", "segregation_energy_on_the_site_nearest_the_fault's_middle_eV": {"r2SCAN": -0.681, "PBEsol": -0.62, "RPBE": -0.638}, "agreement": "The methods agree on the sign. They span 0.061, or 9% of their mean size.", "sites": [{"height_ang": -1.13, "segregation_energy_eV": {"r2SCAN": -0.681, "PBEsol": -0.62, "RPBE": -0.638}, "r2SCAN": {"without_the_guest": {"stacking": "cubic", "neighbours_ang": "3 Os at 2.678, 6 Os at 2.738, 3 Os at 2.753", "bader_charge_e": -0.02}, "neighbours_ang": "1 Os at 2.766, 2 Os at 2.771, 2 Os at 2.786, 1 Os at 2.791, 4 Os at 2.814, 2 Os at 2.818", "move_off_the_site_ang": 0.06, "bader_charge_e": 1.72, "segregation_on_the_coarser_mesh_eV": -0.712}}, {"height_ang": -3.29, "segregation_energy_eV": {"r2SCAN": -0.108, "PBEsol": -0.086, "RPBE": -0.102}, "r2SCAN": {"without_the_guest": {"stacking": "hexagonal", "neighbours_ang": "3 Os at 2.661, 3 Os at 2.678, 6 Os at 2.738", "bader_charge_e": 0.02}, "neighbours_ang": "3 Os at 2.751, 3 Os at 2.755, 6 Os at 2.773", "move_off_the_site_ang": 0.05, "bader_charge_e": 1.71, "segregation_on_the_coarser_mesh_eV": -0.14}}, {"height_ang": -5.43, "segregation_energy_eV": {"r2SCAN": 0.028}, "r2SCAN": {"without_the_guest": {"stacking": "hexagonal", "neighbours_ang": "3 Os at 2.661, 3 Os at 2.684, 6 Os at 2.738", "bader_charge_e": 0.0}, "neighbours_ang": "3 Os at 2.720, 3 Os at 2.744, 6 Os at 2.777", "move_off_the_site_ang": 0.0, "bader_charge_e": 1.69, "segregation_on_the_coarser_mesh_eV": 0.004}}, {"height_ang": -9.76, "segregation_energy_eV": {"r2SCAN": 0.002}, "r2SCAN": {"without_the_guest": {"stacking": "hexagonal", "neighbours_ang": "6 Os at 2.675, 6 Os at 2.738", "bader_charge_e": 0.0}, "neighbours_ang": "6 Os at 2.738, 6 Os at 2.777", "move_off_the_site_ang": 0.0, "bader_charge_e": 1.69, "segregation_on_the_coarser_mesh_eV": -0.001}}, {"height_ang": -11.91, "role": "the reference", "stands_at_eV": 0.0, "r2SCAN": {"without_the_guest": {"stacking": "hexagonal", "neighbours_ang": "3 Os at 2.673, 3 Os at 2.678, 6 Os at 2.738", "bader_charge_e": 0.0}, "neighbours_ang": "3 Os at 2.732, 3 Os at 2.741, 6 Os at 2.777", "move_off_the_site_ang": 0.0, "bader_charge_e": 1.69}}], "change_in_the_fault's_energy_for_each_percent_of_those_sites_mJ_per_m2": {"about": "It's an estimate for dilute guests spread at random, with no segregation. One part sums the energies on the 6 atomic planes of Os nearest the fault, and is uncertain by about 0.7, from the reference alone. The other is from the fault's own stress, as each per cent changes the lattice by +0.128%, taken as alike along all axes.", "r2SCAN": -31.0, "its_parts": {"from_the_sites": -37.6, "from_the_lattice": 6.6}}, "relaxation_volume_at_the_reference_from_the_cell's_pressure_r2SCAN_ang3": 5.4, "clean_fault_r2SCAN": {"energy_mJ_per_m2": 810, "expansion_along_the_normal_ang": 0.08, "volume_for_each_site_ang3": 14.06}, "perfect_crystal_r2SCAN": {"space_group": "P6_3/mmc (194)", "unstrained_cell_to_which_the_indices_refer": {"a_ang": 2.738, "b_ang": 2.738, "c_ang": 4.318, "alpha": 90.0, "beta": 90.0, "gamma": 120.0}, "bulk_modulus_at_fixed_shape_and_sites_GPa": 427}, "structures_r2SCAN": {"about": "The atoms are those nearest the guest, in Å from it, with z along the fault's normal.", "cell_ang": [[8.214, -4.743, 0.0], [0.0, 9.485, 0.0], [-1.369, -0.79, 25.987]], "at_a_height_of_-1.13_ang": ["Hf 0.000 0.000 0.000", "Os -1.378 -0.796 -2.263", "Os 0.007 1.604 -2.260", "Os 1.392 -0.796 -2.260", "Os 0.012 -1.639 2.253", "Os -1.413 0.830 2.253", "Os 1.430 0.825 2.250", "Os -1.418 -2.429 -0.057", "Os -2.813 -0.013 -0.057", "Os 1.425 -2.429 -0.056", "Os -1.391 2.448 -0.056", "Os 1.397 2.447 -0.055", "Os 2.817 -0.014 -0.055", "Os -2.705 -1.562 2.184", "Os 2.722 -1.564 2.182", "Os 0.006 3.140 2.182", "Os 0.007 -3.139 -2.215", "Os -2.715 1.575 -2.215", "Os 2.729 1.576 -2.216", "Os 0.006 0.004 -4.365", "Os -1.366 -0.788 4.367", "Os 0.006 1.586 4.368", "Os 1.377 -0.788 4.368", "Os -1.331 -3.930 2.202", "Os -4.068 0.812 2.202", "Os 1.353 -3.932 2.199", "Os -2.729 3.137 2.199", "Os -4.101 -2.368 -0.068", "Os 0.004 4.741 -0.068", "Os 4.107 -2.367 -0.068"], "at_the_reference": ["Hf 0.000 0.000 0.000", "Os 0.002 -1.611 2.206", "Os -1.394 0.807 2.206", "Os 1.396 0.806 2.207", "Os 0.003 -1.608 -2.218", "Os -1.391 0.806 -2.218", "Os 1.395 0.806 -2.219", "Os -1.394 -2.400 -0.004", "Os -2.776 -0.007 -0.004", "Os 1.383 2.410 -0.004", "Os 2.778 -0.008 -0.004", "Os 1.398 -2.401 -0.004", "Os -1.380 2.412 -0.004", "Os -2.730 -1.576 2.150", "Os 2.732 -1.577 2.150", "Os 0.000 3.154 2.150", "Os -2.728 -1.575 -2.165", "Os 2.732 -1.576 -2.165", "Os 0.001 3.153 -2.165", "Os 0.000 0.000 4.304", "Os 0.002 0.001 -4.316", "Os -1.364 -3.953 2.164", "Os 1.366 -3.953 2.164", "Os -4.105 0.795 2.164", "Os -2.740 3.160 2.164", "Os 1.368 -3.953 -2.177", "Os -2.739 3.161 -2.177", "Os 2.743 3.160 -2.177", "Os 4.108 0.796 -2.177", "Os 0.002 -4.741 -0.004"]}, "run_times": ["r²SCAN relaxation of the perfect crystal, in the DFT code (2 atoms): 24 s on 8 vCPUs (AMD EPYC).", "r²SCAN relaxation of a fault, with single points of it and of the perfect crystal, in the DFT code (12 atoms): 602 s on 16 vCPUs (AMD EPYC 9755).", "a search of a guest's sites and forms on the learned potential PET-MAD (144 atoms): 73 s on 16 vCPUs (AMD EPYC).", "r²SCAN runs of the wide cell without a guest, in the DFT code, 2 runs (144 atoms): 207 to 1,464 s each on 16 vCPUs (AMD EPYC 9755, Intel Xeon 6975P-C).", "r²SCAN relaxation and single point of a guest at one site, in the DFT code, 4 runs (144 atoms): 67 to 71 s each on one H100.", "r²SCAN relaxation and single point of a guest at one site, in the DFT code (144 atoms): 3,233 s on 32 vCPUs (AMD EPYC).", "PBEsol search for the perfect crystal's volume, in the DFT code (2 atoms): 12 s on 8 vCPUs (AMD EPYC).", "PBEsol single points on r²SCAN's structures, in the DFT code, 3 runs (144 atoms): 1,342 to 1,548 s each on 16 vCPUs (AMD EPYC 9755, Intel Xeon 6975P-C).", "RPBE search for the perfect crystal's volume, in the DFT code (2 atoms): 15 s on 8 vCPUs (AMD EPYC).", "RPBE single points on r²SCAN's structures, in the DFT code, 3 runs (144 atoms): 1,254 to 1,411 s each on 16 vCPUs (Intel Xeon 6975P-C)."]}